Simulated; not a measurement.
{"material": "amorphous SiO₂/largely crystalline HfO₂ with an oxide layer of 50% La and 50% Zr, at 3.6×10¹⁴ cations/cm²", "family": "thinner and thicker dipole layers between amorphous silica and largely crystalline hafnia", "design": {"dopant": "La", "codopant": "Zr", "share": 50, "cations": 4}, "added_cations_1e14_per_cm2": {"La": 1.81, "Zr": 1.81}, "method": "Learned potentials made this structure. NEP89 quenched the two films, and PET-MAD relaxed them, and then, with every mass set to 25 u, melted the middle of the stack at 5000 K, held it at 3200 K for 4.5 ps, cooled it to 1400 K in 9 ps and then to 100 K, and relaxed it. r²SCAN at 500 eV (PAW, Γ point, dipole correction) then relaxed it for up to 12 steps, towards 0.12 eV/Å. Atoms tagged 0 stayed where the potentials put them, and those tagged 2 moved as one body. The undoped stacks' and crystalline oxides' values were calculated beforehand in the DFT code, with the same PAW files. A threshold shift is the vacuum step of a blank, which is the same stack with a layer of HfO₂, less this stack's. The blank's layer has as many cations as this one. What HSE06 adds to the blank is taken from a blank with eight. No cell was tested for whether bonds still join the silica to the hafnia.", "check_against_measurements": "At this dose the method failed its check. With La, Al and Y, mean shifts from the blank were 0.165 V off, where predicting no shift gives 0.166, though the three came out in the measured order. From the stack with no layer, which wasn't the check's zero, they were 0.05 V off. The measured values were interpolated or scaled from other doses, and the other elements and quantities are unchecked at this one. Measured with La alone, in other stacks: −55 mV for each 10¹⁴/cm² (Suarez-Segovia et al., IEEE Electron Device Letters), and −0.35 V from a cap of unknown dose (Sato et al., VLSI Symposium 2008). No measured shift was compared for Zr.", "limits": "There is no silicon channel, gate metal or fixed charge, and the layer was put at the interface by hand. The potentials have no explicit long-range electrostatics. PET-MAD's energies favour large dipoles more than r²SCAN's do, so it probably exaggerates differences between layers. The slab's free faces can set its gap. The melt's height is fixed by an assumed volume for each oxide, which the added thickness mostly repeats.", "note": "This is one small glass. Its step scatters from glass to glass by 0.6 to 1.2 V, depending on the layer, so only the mean of many is a prediction. A state's shares are as the DFT code divides it among the atoms, and another division would give other shares.", "zero_of_the_shifts": "The blank only adds HfO₂ to HfO₂, which should shift nothing, yet its vacuum step lies 0.21 ± 0.05 V from that of the stack with no layer, for an unknown cause. So the zero of these shifts is unsure by about that much, and those from the blank were mostly more negative than the measured ones.", "threshold_shift_of_all_cells_V": {"mean": -0.257, "standard_error": 0.071, "cells": 127, "mean_from_the_stack_with_no_layer": -0.046}, "r2SCAN": {"vacuum_step_hafnia_less_silica_eV": -1.685, "slab_gap_eV": 4.121, "highest_filled_state_shares": {"O": 0.95, "Si": 0.03, "Hf": 0.0, "La": 0.02, "Zr": 0.0}, "lowest_empty_state_shares": {"O": 0.33, "Si": 0.01, "Hf": 0.19, "La": 0.14, "Zr": 0.33}, "threshold_shift_V": 0.603, "largest_force_left_eV_per_angstrom": 0.047, "dopants": {"La": {"effective_coordination_number": 4.59, "oxygen_bond_angstrom": 2.379, "share_of_its_oxygens_on_Si": 0.56, "share_of_its_oxygens_on_Hf": 0.67}, "Zr": {"effective_coordination_number": 5.12, "oxygen_bond_angstrom": 2.092, "share_of_its_oxygens_on_Si": 0.5, "share_of_its_oxygens_on_Hf": 0.75}}, "Si_O_Si_bridges": 40, "oxygens_on_one_Si": 16, "O_O_bonds": 0}, "structure_from_the_learned_potentials": {"cell_angstrom": [10.5, 10.5, 28.0], "elements": "O O Si Si Si Si O Si O O O Si O O O O O O O O Si Si Si Si O O O O O O O Si O O O O O O Si O Si O O O Si Si Si Si O O Si Si Si O O O Si O O O O O O Si Si Si O O O O O O Hf O O O Hf O Hf O O Hf Hf O Hf O O O O Hf O Hf Hf O O O O O O O O O O O O O O O O Hf O O Hf Hf O Hf O O O O Hf Hf Hf O Hf Hf Hf Hf O O O O O O Hf O O O O Hf Hf O O Hf O O O O O La O La O Zr Zr", "tags": "01000011111001110101001001000010001001101101101111101111101100010011000011211122222122212221112211222121211111121222211212121221121122211211212111111111111", "positions_angstrom": [[1.488, 1.186, 7.092], [3.554, 1.379, 10.128], [5.208, 3.607, 6.436], [2.001, 6.512, 8.657], [0.108, 1.765, 7.787], [2.524, 10.424, 6.866], [9.52, 2.253, 11.217], [4.712, 3.039, 15.486], [10.441, 2.603, 16.38], [1.354, 1.122, 11.614], [5.562, 4.006, 12.391], [10.142, 4.735, 8.086], [2.964, 9.984, 8.385], [8.482, 8.065, 10.792], [4.842, 9.771, 10.502], [9.888, 10.209, 10.365], [0.076, 7.246, 5.293], [7.355, 10.431, 10.828], [6.92, 10.474, 6.305], [5.79, 9.619, 15.182], [5.449, 0.636, 6.639], [6.545, 5.991, 6.578], [9.608, 3.019, 14.955], [3.738, 6.014, 6.301], [5.057, 3.62, 8.053], [6.74, 3.961, 10.073], [7.717, 6.801, 5.822], [5.443, 2.107, 5.959], [2.614, 6.814, 5.468], [1.752, 9.341, 5.934], [2.121, 7.086, 10.141], [5.653, 4.68, 9.116], [9.348, 0.839, 7.277], [1.266, 7.563, 7.661], [8.476, 7.33, 13.368], [9.539, 5.99, 7.266], [3.376, 6.123, 7.886], [6.3, 8.455, 12.265], [9.568, 3.879, 11.015], [9.103, 8.836, 6.407], [6.03, 9.932, 11.609], [0.538, 1.771, 9.299], [10.342, 3.314, 7.306], [4.72, 2.842, 17.152], [6.884, 4.508, 11.59], [9.23, 7.217, 6.222], [2.878, 1.7, 11.58], [9.442, 8.224, 14.34], [4.484, 5.063, 10.211], [9.292, 4.336, 9.45], [0.053, 1.156, 10.689], [4.172, 0.146, 9.264], [4.133, 4.525, 11.729], [8.35, 4.174, 12.091], [0.324, 4.689, 11.549], [3.907, 5.503, 17.038], [7.567, 7.48, 12.011], [7.96, 9.428, 8.502], [3.055, 3.316, 11.713], [5.977, 0.344, 12.942], [6.523, 4.466, 6.01], [3.907, 4.44, 5.873], [3.986, 0.092, 6.119], [8.446, 9.532, 10.054], [1.427, 7.761, 6.044], [8.323, 10.082, 7.075], [6.831, 6.125, 11.629], [3.576, 5.725, 12.664], [5.176, 6.732, 6.111], [1.083, 5.178, 8.697], [6.45, 5.825, 8.228], [5.37, 0.556, 8.258], [7.568, 1.495, 18.593], [7.377, 5.798, 17.14], [7.377, 4.236, 20.885], [5.515, 4.445, 15.308], [9.098, 9.466, 17.075], [0.36, 10.383, 16.845], [7.378, 8.016, 22.264], [0.383, 6.77, 20.683], [3.878, 4.241, 20.895], [5.628, 5.352, 21.168], [3.876, 8.019, 22.27], [5.488, 8.144, 18.851], [5.628, 0.108, 21.177], [0.378, 4.24, 20.894], [9.128, 1.47, 22.657], [7.101, 3.337, 18.094], [2.127, 1.475, 22.664], [3.878, 2.771, 22.288], [5.628, 1.472, 22.654], [0.391, 6.645, 18.593], [7.385, 7.149, 18.624], [2.078, 2.642, 17.734], [2.128, 9.168, 22.701], [2.128, 3.92, 22.708], [8.498, 4.015, 15.564], [7.261, 8.535, 17.122], [9.124, 3.916, 22.706], [0.381, 9.494, 20.884], [3.87, 1.522, 20.701], [2.073, 6.26, 15.124], [2.126, 6.725, 22.648], [5.546, 1.794, 14.921], [7.376, 1.518, 20.699], [9.37, 2.627, 18.654], [8.644, 9.589, 14.724], [5.548, 5.66, 19.083], [8.823, 1.82, 14.225], [5.751, 4.635, 17.4], [0.404, 3.836, 14.371], [3.866, 6.77, 20.684], [7.274, 0.617, 14.612], [0.38, 8.018, 22.269], [5.63, 9.164, 22.696], [2.128, 0.114, 21.182], [7.378, 9.49, 20.878], [7.63, 0.621, 16.721], [3.887, 0.322, 16.689], [3.876, 9.495, 20.885], [1.578, 8.09, 15.624], [0.378, 2.771, 22.289], [3.658, 1.466, 18.354], [9.129, 6.72, 22.636], [0.471, 1.374, 18.197], [9.128, 5.351, 21.168], [2.127, 5.358, 21.173], [5.46, 9.442, 17.253], [5.629, 0.519, 18.83], [5.631, 3.917, 22.707], [3.18, 3.165, 15.038], [2.118, 0.376, 19.041], [5.626, 6.723, 22.635], [0.38, 1.522, 20.702], [7.378, 2.769, 22.285], [2.148, 5.733, 19.136], [9.116, 0.154, 18.909], [9.126, 9.161, 22.694], [9.054, 5.578, 19.083], [8.959, 4.243, 17.49], [9.129, 0.108, 21.177], [4.15, 8.011, 16.719], [7.376, 6.764, 20.681], [3.741, 6.909, 18.459], [3.469, 0.976, 12.885], [9.309, 8.033, 18.528], [9.91, 7.82, 15.893], [0.436, 8.266, 13.729], [0.291, 5.185, 17.173], [4.429, 6.559, 14.787], [3.028, 8.905, 14.482], [1.362, 6.49, 12.139], [1.747, 7.809, 17.655], [4.134, 0.088, 14.505], [1.591, 4.031, 15.997]]}, "structure_after_r2SCAN": {"cell_angstrom": [10.5, 10.5, 28.0], "elements": "O O Si Si Si Si O Si O O O Si O O O O O O O O Si Si Si Si O O O O O O O Si O O O O O O Si O Si O O O Si Si Si Si O O Si Si Si O O O Si O O O O O O Si Si Si O O O O O O Hf O O O Hf O Hf O O Hf Hf O Hf O O O O Hf O Hf Hf O O O O O O O O O O O O O O O O Hf O O Hf Hf O Hf O O O O Hf Hf Hf O Hf Hf Hf Hf O O O O O O Hf O O O O Hf Hf O O Hf O O O O O La O La O Zr Zr", "tags": "01000011111001110101001001000010001001101101101111101111101100010011000011211122222122212221112211222121211111121222211212121221121122211211212111111111111", "positions_angstrom": [[1.488, 1.186, 7.092], [3.549, 1.409, 10.081], [5.208, 3.607, 6.436], [2.001, 6.512, 8.657], [0.108, 1.765, 7.787], [2.524, 10.424, 6.866], [9.461, 2.28, 11.184], [4.584, 3.252, 15.275], [10.268, 2.906, 16.223], [1.32, 1.172, 11.581], [5.455, 4.003, 12.338], [10.142, 4.735, 8.086], [2.964, 9.984, 8.385], [8.398, 8.055, 10.761], [4.796, 9.75, 10.493], [9.842, 10.219, 10.398], [0.076, 7.246, 5.293], [7.314, 10.434, 10.817], [6.92, 10.474, 6.305], [5.705, 9.823, 15.099], [5.449, 0.636, 6.639], [6.545, 5.991, 6.578], [9.496, 3.282, 14.75], [3.738, 6.014, 6.301], [5.057, 3.62, 8.053], [6.723, 3.974, 10.091], [7.717, 6.801, 5.822], [5.443, 2.107, 5.959], [2.614, 6.814, 5.468], [1.752, 9.341, 5.934], [2.102, 7.084, 10.142], [5.653, 4.68, 9.116], [9.348, 0.839, 7.277], [1.266, 7.563, 7.661], [8.472, 7.42, 13.338], [9.539, 5.99, 7.266], [3.376, 6.123, 7.886], [6.254, 8.493, 12.288], [9.498, 3.908, 10.98], [9.103, 8.836, 6.407], [5.981, 9.952, 11.584], [0.511, 1.771, 9.298], [10.342, 3.314, 7.306], [4.566, 3.069, 16.95], [6.818, 4.518, 11.613], [9.23, 7.217, 6.222], [2.812, 1.823, 11.472], [9.388, 8.426, 14.245], [4.49, 5.14, 10.166], [9.237, 4.347, 9.413], [0.0, 1.18, 10.684], [4.172, 0.146, 9.264], [4.066, 4.592, 11.648], [8.296, 4.191, 12.087], [0.243, 4.746, 11.482], [3.731, 5.714, 16.822], [7.513, 7.506, 12.014], [7.96, 9.428, 8.502], [2.935, 3.444, 11.533], [5.866, 0.425, 12.855], [6.523, 4.466, 6.01], [3.907, 4.44, 5.873], [3.986, 0.092, 6.119], [8.411, 9.537, 10.053], [1.427, 7.761, 6.044], [8.323, 10.082, 7.075], [6.756, 6.139, 11.722], [3.528, 5.808, 12.574], [5.176, 6.732, 6.111], [1.083, 5.178, 8.697], [6.45, 5.825, 8.228], [5.37, 0.556, 8.258], [7.409, 1.754, 18.388], [7.19, 6.069, 16.898], [7.192, 4.477, 20.67], [5.382, 4.662, 15.102], [8.976, 9.714, 16.93], [0.19, 10.696, 16.681], [7.193, 8.258, 22.049], [0.197, 7.011, 20.468], [3.692, 4.483, 20.68], [5.443, 5.593, 20.954], [3.69, 8.261, 22.055], [5.29, 8.334, 18.658], [5.443, 0.349, 20.962], [0.192, 4.482, 20.68], [8.942, 1.712, 22.442], [6.957, 3.57, 17.815], [1.941, 1.717, 22.449], [3.692, 3.013, 22.073], [5.442, 1.714, 22.44], [0.218, 6.888, 18.372], [7.23, 7.373, 18.42], [1.924, 2.904, 17.534], [1.942, 9.409, 22.486], [1.942, 4.161, 22.493], [8.386, 4.312, 15.301], [7.114, 8.832, 17.021], [8.939, 4.157, 22.491], [0.195, 9.736, 20.67], [3.685, 1.764, 20.486], [1.987, 6.494, 14.916], [1.941, 6.966, 22.433], [5.445, 1.999, 14.766], [7.191, 1.759, 20.484], [9.188, 2.897, 18.476], [8.535, 9.77, 14.564], [5.374, 5.855, 18.877], [8.734, 2.026, 14.089], [5.594, 4.871, 17.185], [0.326, 4.069, 14.198], [3.68, 7.012, 20.469], [7.19, 0.83, 14.487], [0.194, 8.259, 22.054], [5.444, 9.405, 22.481], [1.942, 0.355, 20.967], [7.192, 9.732, 20.663], [7.539, 0.88, 16.54], [3.709, 0.53, 16.506], [3.69, 9.736, 20.67], [1.556, 8.316, 15.451], [0.192, 3.012, 22.074], [3.489, 1.71, 18.142], [8.943, 6.962, 22.421], [0.298, 1.661, 18.026], [8.942, 5.593, 20.953], [1.942, 5.599, 20.958], [5.272, 9.653, 17.118], [5.457, 0.753, 18.629], [5.445, 4.159, 22.492], [3.048, 3.372, 14.848], [1.941, 0.648, 18.84], [5.44, 6.965, 22.42], [0.194, 1.764, 20.487], [7.192, 3.01, 22.07], [1.959, 5.941, 18.924], [8.949, 0.413, 18.737], [8.941, 9.402, 22.479], [8.868, 5.814, 18.852], [8.81, 4.485, 17.245], [8.944, 0.349, 20.963], [3.928, 8.248, 16.514], [7.19, 7.006, 20.466], [3.542, 7.108, 18.245], [3.431, 1.224, 12.811], [9.154, 8.276, 18.371], [9.864, 8.069, 15.795], [0.371, 8.499, 13.613], [0.138, 5.448, 16.948], [4.373, 6.809, 14.552], [2.993, 9.055, 14.222], [1.259, 6.542, 12.137], [1.614, 8.048, 17.502], [4.061, 0.257, 14.362], [1.491, 4.276, 15.829]]}, "run_times": ["melt and quench of 2 cells with the learned potential PET-MAD, 64 runs (155 atoms): 3,767 to 5,596 s each on 4 vCPUs (AMD EPYC, Intel Xeon).", "r²SCAN relaxation, 128 runs (155 atoms): 109 to 782 s each on 16 vCPUs (AMD EPYC, Intel Xeon).", "HSE06 single point, 3 runs (155 atoms): 532 to 714 s each on 16 vCPUs (AMD EPYC, Intel Xeon)."]}